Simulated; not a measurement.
{"material": "amorphous Ge₂₆Sb₁₃Te₅₅S₆", "family": "selector and phase-change alloys", "design": {"base": "Te", "second": "Sb", "second_percent": 13, "third": "Ge", "third_percent": 26, "fourth": "S", "fourth_percent": 6}, "nominal_atomic_percent": {"Ge": 26.0, "S": 6.0, "Sb": 13.0, "Te": 55.0}, "method": "One cell of this glass, which learned potentials quenched from the melt and DFT then relaxed. One cell's values scatter about the glass's. The melts were cooled under a load, which was chosen to bring six trial glasses near their measured densities. So fast a quench leaves more disorder than a real glass has, and the composition may really crystallise or unmix. The cells were relaxed in r²SCAN+rVV10 at one k-point, without spin, first by VASP and then more tightly by our DFT code, which moved this cell's atoms by up to 0.06 Å. The density, the neighbours, the spectrum and HSE06's levels are our DFT code's, of the cells as it left them. The moduli, the formation energy and any dielectric constant are VASP's, of the cells as VASP had left them. A cell counts as relaxed if no force is over 0.15 eV/Å. A learned potential proposes how the ions follow a strain or a field, and directions in which it slides are pinned. That can leave one cell's modulus a fifth too high. The moduli are Voigt's averages, an upper bound. Neighbours are counted within 0.4 Å of the sum of their covalent radii but not across four-membered rings, and their means are over the atoms. The mean bond length averages each kind of bond's median. The formation energy is from the elements' crystals and molecules, whose runs had their own cutoff and k-meshes, with no correction. The electrons' responses are plain r²SCAN's. The spectrum is our DFT code's, of independent electrons on a 2×2×2 mesh, with the empty bands raised by HSE06's shift. Tauc's line is fitted where α is 100,000 to 400,000 per cm. The index is at 1550 nm, from that spectrum alone. The index leaves out the defects' absorption, below the Tauc gap or under 0.25 eV in r²SCAN. A nearly gapless cell's index can be a fifth from the others'. In plain r²SCAN this cell's gap is 0.27 eV at Γ, but 0.15 eV on the spectrum's mesh, so a gap at Γ overstates its band gap.", "check_against_measurements": {"summary": "Against measurements on chalcogenide films and glasses, this method's mean error, and its root-mean-square error in a change, were: density 3% low and 4% (32 cases, and 1 with no value); Young's modulus 14% low and 20% (32 cases); index 7% high and 11% (18 cases); dielectric constant κ 4% high and 24% (8 cases, and 2 with no value); Tauc gap 22% low and 29% (27 cases). Over amorphous materials of all sorts, they were 1% high and 2% for 50 bond lengths, and 1% high and 13% for 53 coordination numbers. Between like materials the Tauc gap did no better than predicting no change. There were too few cases to judge dielectric constant κ. No formation energy or thermal conductivity was compared. The check didn't have our DFT code's relaxation, spectra and levels, so the errors with those are untested.", "properties": {"density": {"bar": "met", "least_change_taken_as_resolved": "10%"}, "Young's modulus": {"bar": "missed, with an error in a change of 20%, against a bar of 13% and 44% for predicting no change", "least_change_taken_as_resolved": "22%"}, "refractive index": {"bar": "missed, with an error in a change of 11%, against a bar of 3.5% and 22% for predicting no change", "least_change_taken_as_resolved": "13%"}, "mean bond length": {"bar": "missed, with an error in a change of 2.7% among films, against a bar of 2% and 22% for predicting no change", "least_change_taken_as_resolved": "4%"}, "mean coordination number": {"bar": "missed, with an error in a change of 13% (15% among films), against a bar of 10% and 69% for predicting no change", "least_change_taken_as_resolved": "17%"}}, "failed": {"Tauc gap, between like materials": "an error in a change of 29%, against a bar of 9% and 24% for predicting no change"}}, "atoms_in_the_cell": {"Ge": 27, "S": 6, "Sb": 14, "Te": 57}, "density_g_per_cm3": 5.517, "youngs_modulus_gpa": null, "mean_coordination": 2.712, "mean_bond_length_angstrom": 2.761, "formation_energy_ev_per_atom": 0.009, "refractive_index": 4.543, "tauc_gap_ev": 0.667, "bulk_modulus_gpa": null, "shear_modulus_gpa": null, "hse06_gap_between_levels_at_gamma_ev": 0.413, "failures": ["It gave no response to a field. As VASP had left it, its gap in r²SCAN is under 0.25 eV, which is too narrow for a finite field."], "structure_from_the_learned_potential": {"cubic_cell_side_angstrom": 14.812, "positions_angstrom": {"Ge": [[10.704, 5.585, 1.601], [1.794, 7.15, 7.37], [12.751, 1.054, 14.247], [3.619, 13.308, 4.869], [13.01, 8.057, 7.692], [8.42, 5.702, 13.944], [9.395, 14.01, 7.967], [10.753, 10.874, 3.207], [12.675, 11.398, 13.624], [2.411, 1.297, 10.357], [3.909, 11.535, 12.608], [3.719, 0.522, 1.333], [5.554, 5.191, 10.775], [9.442, 2.588, 14.507], [12.405, 1.965, 2.59], [6.12, 1.952, 3.862], [9.066, 3.547, 6.217], [4.719, 11.001, 1.516], [12.09, 9.215, 1.74], [9.846, 13.807, 13.366], [13.18, 7.732, 12.11], [4.622, 9.537, 5.557], [0.019, 3.954, 9.017], [6.339, 1.273, 7.778], [1.919, 1.093, 12.781], [5.563, 8.142, 13.731], [12.074, 12.107, 6.722]], "S": [[7.482, 4.321, 0.839], [4.164, 6.58, 9.406], [7.789, 0.677, 14.598], [10.726, 5.088, 14.235], [2.158, 3.051, 13.826], [11.012, 1.352, 12.837]], "Sb": [[1.515, 4.817, 12.161], [5.478, 5.431, 6.782], [7.56, 12.267, 4.709], [13.95, 4.871, 5.114], [9.091, 10.201, 11.579], [5.347, 8.761, 9.674], [12.97, 1.22, 10.599], [1.087, 9.187, 14.37], [8.556, 7.491, 4.628], [1.449, 1.956, 4.079], [9.221, 6.597, 8.826], [5.882, 3.204, 14.172], [8.349, 14.316, 1.834], [0.793, 10.924, 6.003]], "Te": [[3.768, 8.358, 1.09], [2.927, 10.906, 3.776], [7.457, 3.825, 8.432], [8.078, 3.475, 12.239], [10.699, 8.968, 9.598], [7.477, 13.781, 11.824], [11.357, 9.007, 14.008], [8.949, 7.49, 1.738], [1.327, 4.117, 6.652], [4.225, 2.96, 2.102], [0.015, 6.889, 9.475], [3.525, 8.92, 12.088], [5.568, 13.823, 2.597], [10.597, 5.899, 6.333], [4.146, 0.026, 13.601], [7.274, 11.682, 9.941], [12.79, 6.794, 2.491], [2.743, 9.74, 7.784], [7.104, 4.573, 4.516], [13.534, 1.546, 4.876], [3.545, 6.931, 4.834], [12.964, 12.135, 4.259], [6.406, 11.531, 13.872], [5.282, 6.621, 2.67], [1.482, 13.574, 6.498], [8.894, 11.785, 0.575], [6.844, 9.794, 3.499], [5.506, 12.306, 6.633], [14.46, 10.311, 1.718], [9.476, 11.391, 6.929], [11.953, 14.507, 7.686], [11.769, 14.476, 1.45], [14.651, 7.753, 5.484], [11.213, 12.279, 11.451], [14.555, 14.383, 12.952], [10.743, 9.205, 5.311], [12.021, 3.282, 8.542], [6.798, 8.013, 7.125], [13.806, 3.083, 0.713], [11.2, 5.163, 10.394], [13.722, 10.727, 8.281], [1.337, 14.71, 2.084], [4.453, 5.616, 13.324], [0.843, 4.503, 2.866], [14.658, 6.42, 14.031], [2.347, 12.451, 10.646], [8.27, 0.569, 5.975], [8.865, 0.741, 10.02], [10.241, 3.385, 3.028], [4.474, 1.931, 5.946], [4.177, 14.342, 9.757], [0.356, 0.964, 8.826], [13.716, 3.574, 12.074], [3.232, 3.622, 9.714], [7.351, 7.503, 11.279], [2.443, 11.819, 14.798], [14.551, 10.202, 12.037]]}}, "structure_relaxed_by_dft": {"cubic_cell_side_angstrom": 14.963, "positions_angstrom": {"Ge": [[10.959, 5.673, 1.644], [1.749, 7.305, 7.381], [12.945, 1.147, 14.375], [3.571, 13.395, 4.777], [13.08, 8.236, 7.737], [8.531, 5.802, 14.255], [9.422, 14.239, 8.193], [10.677, 10.994, 3.244], [12.716, 11.481, 13.654], [2.619, 1.256, 10.474], [3.972, 11.502, 12.81], [3.878, 0.468, 1.42], [5.492, 5.12, 10.925], [9.766, 2.646, 14.55], [12.658, 2.028, 2.643], [6.183, 2.043, 3.97], [9.105, 3.459, 6.297], [4.585, 10.925, 1.596], [12.117, 9.375, 1.732], [9.851, 13.838, 13.224], [13.395, 7.794, 12.29], [4.523, 9.607, 5.505], [0.073, 4.047, 9.079], [6.154, 1.431, 8.077], [2.029, 1.135, 12.889], [5.599, 8.068, 13.867], [12.055, 12.384, 6.803]], "S": [[7.591, 4.365, 0.941], [4.153, 6.58, 9.624], [7.922, 0.705, 14.637], [10.856, 5.179, 14.421], [2.292, 3.148, 13.817], [11.299, 1.562, 12.932]], "Sb": [[1.517, 4.938, 12.216], [5.529, 5.413, 6.921], [7.565, 12.246, 4.719], [14.144, 5.016, 5.17], [9.107, 10.184, 11.657], [5.386, 8.716, 9.835], [13.191, 1.289, 10.698], [1.019, 9.437, 14.587], [8.708, 7.594, 4.78], [1.652, 2.167, 4.028], [9.3, 6.564, 8.947], [6.14, 3.181, 14.361], [8.518, 14.488, 1.676], [0.644, 11.147, 6.103]], "Te": [[3.664, 8.299, 1.077], [2.805, 10.965, 3.751], [7.533, 3.826, 8.534], [8.285, 3.566, 12.426], [10.763, 8.901, 9.757], [7.361, 13.621, 12.027], [11.487, 9.048, 14.095], [9.117, 7.498, 1.833], [1.425, 4.304, 6.705], [4.313, 2.949, 2.12], [14.962, 7.093, 9.454], [3.529, 8.934, 12.281], [5.769, 13.825, 2.557], [10.56, 5.866, 6.411], [4.185, 0.007, 13.83], [7.293, 11.691, 10.004], [13.062, 6.987, 2.378], [2.692, 9.895, 7.711], [7.163, 4.585, 4.646], [13.915, 1.646, 4.904], [3.575, 6.82, 4.878], [12.774, 12.455, 4.303], [6.394, 11.537, 13.996], [5.266, 6.69, 2.732], [1.606, 13.72, 6.593], [9.19, 12.014, 0.342], [6.843, 9.819, 3.495], [5.416, 12.115, 6.518], [14.417, 10.645, 1.643], [9.571, 11.637, 7.339], [11.922, 14.84, 7.655], [11.994, 14.709, 1.445], [14.775, 7.922, 5.537], [11.236, 12.257, 11.437], [14.717, 14.64, 12.998], [10.828, 9.36, 5.386], [12.271, 3.368, 8.586], [6.762, 8.036, 7.205], [14.016, 3.141, 0.709], [11.417, 5.276, 10.405], [13.733, 10.984, 8.359], [1.478, 14.876, 2.237], [4.531, 5.539, 13.528], [0.838, 4.694, 2.884], [0.0, 6.499, 14.151], [2.587, 12.523, 10.809], [7.888, 0.335, 6.337], [8.839, 0.647, 10.322], [10.538, 3.515, 3.143], [4.482, 2.006, 6.038], [4.372, 14.44, 9.795], [0.489, 1.085, 8.957], [13.918, 3.664, 12.174], [3.443, 3.543, 9.703], [7.368, 7.583, 11.475], [2.462, 11.97, 14.937], [14.705, 10.281, 12.14]]}}, "structure_as_vasp_had_left_it": {"cubic_cell_side_angstrom": 14.967, "positions_angstrom": {"Ge": [[10.952, 5.664, 1.644], [1.754, 7.313, 7.397], [12.95, 1.137, 14.379], [3.561, 13.374, 4.764], [13.076, 8.263, 7.739], [8.52, 5.793, 14.255], [9.416, 14.234, 8.2], [10.703, 11.022, 3.241], [12.728, 11.48, 13.666], [2.608, 1.256, 10.469], [3.972, 11.517, 12.811], [3.872, 0.465, 1.416], [5.513, 5.128, 10.929], [9.761, 2.659, 14.562], [12.66, 2.022, 2.643], [6.191, 2.034, 3.966], [9.114, 3.458, 6.3], [4.602, 10.948, 1.603], [12.112, 9.373, 1.721], [9.848, 13.863, 13.232], [13.414, 7.795, 12.254], [4.517, 9.602, 5.511], [0.061, 4.045, 9.086], [6.146, 1.435, 8.091], [2.027, 1.133, 12.888], [5.609, 8.078, 13.873], [12.065, 12.4, 6.811]], "S": [[7.602, 4.336, 0.937], [4.163, 6.582, 9.621], [7.911, 0.692, 14.649], [10.851, 5.164, 14.418], [2.299, 3.146, 13.825], [11.299, 1.544, 12.935]], "Sb": [[1.542, 4.938, 12.215], [5.531, 5.416, 6.925], [7.565, 12.247, 4.707], [14.141, 5.025, 5.163], [9.121, 10.202, 11.674], [5.389, 8.728, 9.83], [13.183, 1.282, 10.707], [1.029, 9.425, 14.576], [8.717, 7.587, 4.784], [1.659, 2.179, 4.028], [9.288, 6.575, 8.959], [6.13, 3.158, 14.362], [8.522, 14.486, 1.691], [0.641, 11.156, 6.103]], "Te": [[3.68, 8.313, 1.076], [2.786, 10.942, 3.748], [7.542, 3.833, 8.542], [8.279, 3.553, 12.42], [10.786, 8.895, 9.785], [7.356, 13.625, 12.028], [11.488, 9.044, 14.083], [9.108, 7.49, 1.825], [1.422, 4.313, 6.705], [4.314, 2.951, 2.115], [14.95, 7.092, 9.464], [3.534, 8.94, 12.281], [5.768, 13.836, 2.584], [10.57, 5.87, 6.413], [4.186, 0.003, 13.825], [7.299, 11.69, 9.999], [13.056, 6.984, 2.375], [2.704, 9.904, 7.727], [7.17, 4.59, 4.646], [13.918, 1.662, 4.909], [3.571, 6.81, 4.878], [12.83, 12.449, 4.318], [6.403, 11.544, 14.016], [5.275, 6.693, 2.736], [1.613, 13.734, 6.595], [9.178, 12.007, 0.351], [6.834, 9.815, 3.489], [5.413, 12.107, 6.519], [14.419, 10.635, 1.629], [9.585, 11.632, 7.342], [11.91, 14.863, 7.65], [12.002, 14.698, 1.448], [14.782, 7.935, 5.54], [11.243, 12.273, 11.445], [14.72, 14.633, 12.995], [10.838, 9.37, 5.378], [12.251, 3.373, 8.606], [6.769, 8.045, 7.204], [14.017, 3.141, 0.704], [11.411, 5.291, 10.426], [13.742, 11.013, 8.378], [1.469, 14.884, 2.235], [4.536, 5.54, 13.536], [0.837, 4.705, 2.871], [0.001, 6.501, 14.139], [2.567, 12.528, 10.806], [7.876, 0.329, 6.344], [8.837, 0.653, 10.329], [10.529, 3.499, 3.139], [4.483, 2.013, 6.035], [4.366, 14.442, 9.797], [0.477, 1.081, 8.947], [13.933, 3.663, 12.176], [3.439, 3.547, 9.71], [7.381, 7.581, 11.471], [2.456, 11.975, 14.94], [14.717, 10.292, 12.13]]}}, "notes_on_the_results": {"why_null": "Values of youngs_modulus_gpa, bulk_modulus_gpa and shear_modulus_gpa that aren't known to be sound are left out."}, "run_times": ["melt and quench on a learned NEP in LAMMPS, and an anneal on PET-MAD-S 1.6, 6 runs (96 to 104 atoms): 1,184 to 1,443 s each on 4 vCPUs (AMD EPYC).", "r²SCAN+rVV10 relaxation in our DFT code, 6 runs (96 to 104 atoms): 100 to 283 s each on 8 vCPUs (AMD EPYC, Intel Xeon).", "r²SCAN optical spectrum and HSE06 levels in our DFT code, 6 runs (96 to 104 atoms): 128 to 231 s each on 16 vCPUs (AMD EPYC, Intel Xeon)."]}